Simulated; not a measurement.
{"material": "amorphous Zr₆₇W₂₈Ir₅", "nominal_atomic_percent": {"Ir": 5.0, "W": 28.0, "Zr": 67.0}, "how_its_cells_were_made": "The learned potential PET-MAD-S 1.6 cooled 6 melts of about 100 atoms (starting temperature 2300 to 2700 K) at 19 to 54 K/ps, with its pressure corrected to DFT's, to 45% of their starting temperature, and then to 300 K in a few ps. VASP, in r²SCAN at one k-point, without spin, then relaxed each glass's atoms and volume at 0 K. So fast a quench leaves more disorder than a real glass has, and the composition may really crystallise or unmix.", "cell": "Number 6 of 6. One cell's values scatter about the glass's.", "atoms_in_the_cell": {"Ir": 6, "W": 28, "Zr": 68}, "structure": {"method": "A learned potential's quench, relaxed in r²SCAN by VASP.", "cubic_cell_side_angstrom": 12.825, "positions_angstrom": {"Ir": [[11.21, 0.28, 6.02], [2.09, 9.6, 11.22], [2.75, 12.15, 10.55], [2.23, 3.64, 9.72], [0.48, 4.44, 2.65], [3.94, 5.75, 5.69]], "W": [[1.32, 1.53, 12.01], [0.96, 9.45, 5.51], [1.13, 8.08, 0.15], [2.13, 1.1, 4.3], [8.21, 3.54, 0.76], [10.21, 3.78, 2.7], [4.09, 12.47, 5.4], [9.4, 5.85, 3.96], [5.62, 7.43, 2.09], [1.08, 8.89, 2.78], [3.41, 10.1, 6.43], [8.99, 0.37, 10.14], [10.45, 11.45, 11.65], [3.55, 12.17, 8.06], [3.83, 3.15, 11.9], [7.63, 2.47, 6.28], [7.4, 5.46, 2.21], [7.82, 11.29, 11.83], [5.03, 5.15, 3.44], [0.23, 11.81, 11.19], [6.67, 9.38, 0.57], [11.46, 1.25, 11.12], [3.84, 0.74, 12.59], [9.99, 2.96, 5.28], [5.6, 0.93, 7.12], [12.04, 6.71, 11.92], [2.48, 10.96, 3.84], [1.51, 0.68, 1.79]], "Zr": [[12.45, 2.0, 3.61], [12.32, 11.4, 3.63], [7.45, 5.61, 8.73], [8.82, 10.42, 4.88], [10.2, 6.59, 9.88], [12.21, 7.58, 7.45], [8.68, 12.73, 7.12], [7.13, 5.1, 5.64], [6.49, 4.21, 11.23], [1.02, 1.11, 9.21], [3.75, 8.14, 4.41], [4.17, 12.74, 2.49], [5.81, 10.24, 3.7], [1.07, 6.81, 4.82], [4.88, 10.94, 11.89], [4.06, 7.81, 12.07], [4.21, 1.64, 9.73], [11.87, 12.82, 0.98], [7.63, 2.87, 3.52], [12.64, 2.5, 6.66], [6.64, 8.79, 10.17], [1.32, 4.98, 7.64], [8.81, 8.06, 2.03], [11.21, 10.38, 6.67], [9.41, 11.0, 1.71], [3.77, 9.44, 1.65], [6.86, 0.03, 4.54], [9.02, 10.2, 9.07], [11.76, 9.54, 0.77], [9.34, 8.74, 11.97], [1.04, 12.28, 6.3], [4.95, 4.08, 7.52], [6.24, 10.59, 6.83], [9.03, 7.67, 6.87], [1.59, 5.01, 12.38], [2.72, 3.09, 1.81], [9.43, 3.38, 10.93], [7.19, 6.79, 12.34], [12.4, 3.98, 10.23], [6.76, 12.27, 1.45], [6.32, 12.03, 9.39], [4.09, 5.69, 9.88], [10.33, 2.16, 8.35], [11.13, 8.37, 4.36], [11.86, 9.27, 10.3], [2.12, 3.99, 4.73], [11.83, 5.07, 5.0], [10.26, 4.92, 7.44], [12.08, 6.61, 2.08], [1.26, 7.1, 10.06], [2.57, 6.39, 2.18], [9.27, 1.02, 0.4], [4.1, 9.39, 9.22], [7.18, 7.7, 4.46], [5.71, 2.52, 1.43], [2.65, 7.53, 7.36], [1.76, 11.16, 0.63], [4.8, 2.5, 4.67], [1.23, 10.31, 8.56], [9.78, 0.49, 3.73], [9.85, 5.58, 0.31], [11.4, 12.17, 8.84], [4.7, 5.18, 0.53], [6.64, 1.2, 11.7], [5.62, 7.47, 7.16], [11.99, 3.14, 0.54], [7.27, 2.39, 8.94], [2.78, 2.01, 6.97]]}}, "density": {"method": "The volume that VASP's r²SCAN gave after the learned potential's quench.", "known_error": "Against 31 measured amorphous metals it was 3% high on average, and its root-mean-square error in a change was 9%.", "g_per_cm3": 9.84}, "resistivity": {"method": "Calculated by the Kubo–Greenwood formula, in r²SCAN without spin, by our plane-wave PAW DFT code, at 500 eV on a shifted 3×3×3 mesh. The formula's delta function is broadened to a half-width of 0.1 eV at 1/e of its height. The conductivity is averaged over the axes. The structure is VASP's relaxed one, with no thermal motion, so the temperature enters only by the Fermi function. Spin–orbit coupling, localisation beyond the cell, and a real sample's impurities, voids and surfaces are left out.", "known_error": "It narrowly missed our bar on 93 measured amorphous metals with under 40% of Mn, Fe and Co. It was about 10% low on average, and the root-mean-square error of the logarithm was 26% (32% among films), against 53% for one constant. By a split made afterwards, the 71 that are based on transition metals give 21% against 28%, with 83% of clearly different pairs in the right order, where our bar is 85%. All ten that measure over 300 µΩ cm came out at 0.4 to 0.7 of that. Only one of the 93 held nitrogen, and none was a boride or phosphide of an early transition metal.", "cautions": ["Some of these results are doubtful; see the notes after them."], "at_300_k_microohm_cm": 153.0, "at_other_broadenings_microohm_cm": {"0.05 eV": 160.0, "0.2 eV": 145.0, "0.4 eV": 137.0}, "notes_on_the_results": {"cautions": ["In this cell, the program found no broadening at which the conductivity is level at 300 K.", "Among the checked alloys that were calculated at 100 to 200 µΩ cm, one constant did as well as this method (22%), so a small difference from another such alloy may not be real."]}}, "density_of_states": {"method": "Our sums over the same levels, in r²SCAN without spin, by our plane-wave PAW DFT code, each broadened by exp(−x²/s²) with s = 0.15 eV, and counting both spins.", "known_error": "It wasn't checked against measurements. A measured Sommerfeld coefficient is larger than the bare one, by the electrons' coupling to vibrations and spins.", "at_the_fermi_level_per_ev_and_atom": 0.93}, "run_times": ["r²SCAN ground state and Kubo–Greenwood sums in our DFT code (102 atoms): 507 s on 16 vCPUs (AMD EPYC)."]}